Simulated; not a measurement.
{"formula": "VNiP2", "space_group": "Pnma", "property": "optical response and colour of a metal", "method": {"name": "r²SCAN", "program": "dft", "known_error": "In our tests on 21 metals, its reflectance near 633 nm missed the measured one by 4 percentage points in the median, but by 19 to 28 in copper, TiN and AuAl₂, and in an earlier test by 38 in VN."}, "notes": ["The spectrum is that of independent particles, without local fields or spin–orbit coupling. The free electrons' damping isn't calculated, but taken as 0.1 eV. The transitions between bands are smeared by 0.1 eV, and their lifetimes, which would smooth peaks and dips, are left out.", "A reflectance is a flat surface's at normal incidence, and the colour is that of its mirror reflection in daylight. They and ε are means over polarisations. The film is free-standing and has that mean ε, and the sunlight is AM1.5G. The sphere is far smaller than the wavelength, and a value for a range is a mean over photon energy.", "The lowest plasmon is taken as the first energy at which ε₁ rises through zero with an ε₂ under 2, or under 5 if that zero is sharp. The strongest peak of energy loss can lie far higher. Over 8 eV ε₁ often grazes zero, so the plasmon can be many eV wide, and another zero could have counted. Its energy hasn't been tested against measurement."], "structure": {"cell": {"a": 5.202, "b": 3.204, "c": 11.737}, "sites": [["V", "4c", 0.0117, 0.25, 0.1693], ["Ni", "4c", 0.0104, 0.25, 0.4126], ["P", "4c", 0.1524, 0.25, 0.6983], ["P", "4c", 0.1799, 0.25, 0.9634]], "relaxed_in": "r²SCAN", "starting_structure": "a calculated one from the Alexandria database"}, "values": {"unscreened_plasma_energy_of_free_electrons_eV": 2.85, "least_unscreened_plasma_energy_over_polarisations_eV": 2.4, "polarisation_of_plasmon_and_onset": "along b", "lowest_plasmon_eV": 21.82, "interband_onset_eV": null, "reflectance_percent": {"450 nm": 46, "550 nm": 48, "633 nm": 48, "650 nm": 48}, "permittivity_at_633_nm": {"ε1": 9.0, "ε2": 18}, "interband_ε2": {"0.5 eV": 47, "0.75 eV": 33, "1 eV": 31, "1.25 eV": 27, "1.5 eV": 21, "2 eV": 18, "3 eV": 16, "5 eV": 15}, "colour_CIELAB": {"L*": 75, "a*": -1, "b*": 2, "C*": 2}, "sunlight_absorbed_by_an_opaque_piece_percent": 48, "daylight_through_a_10_nm_film_percent": 23, "width_of_hyperbolic_range_eV": 0.0, "absorption_of_a_small_sphere_in_water_um2_per_um3": {"400 to 700 nm": 11, "700 to 1350 nm": 4.8}, "mean_interband_ε2_from_800_to_2500_nm": 31}, "ground_state": {"method": "r²SCAN", "program": "dft", "energy_above_hull_meV_per_atom": 5, "magnetic_order": "none"}, "notes_on_the_results": {"notes": ["The free electrons' plasma energy is 2.85 eV (2.9 along a, 3.2 along b and 2.4 along c). The plasmon is given for light polarised along b, where the crystal conducts best. That polarisation's ε₁ first rises through zero at 0.87 eV, but with an ε₂ of 41 that is too damped to count as a plasmon. The lowest zero that is sharp, or has little loss, is the plasmon at 21.82 eV.", "For light polarised along b, the ε₂ of the transitions between bands is already over 1 at 0.3 eV, the lowest energy that is looked at, so no onset is given. A clear window, in which it stays under 1 just above the plasmon, is looked for only where the plasmon lies under 5 eV.", "At 633 nm, depending on the polarisation, it reflects 45% along a, 49% along b and 49% along c, a contrast of 5 points by the unrounded values.", "The absorption of a small sphere of it in water has no strong, clear peak between 0.5 and 5 eV, but rises to 35 μm² per μm³ by 5 eV. The sphere's plasmon needs ε₁ near −3.5 and a small ε₂.", "From 4.09 eV to 5.18 eV, ε₁ is negative for one polarisation and positive for another, and that is the widest of several such stretches. But to count as hyperbolic it has to be larger in size than ε₂ in both, and no such range is 0.05 eV wide. Within that stretch it comes nearest at 4.67 eV, where ε is 0.54 + 17i along a, −2.6 + 15i along b and 3.0 + 16i along c."]}, "run_times": {"this_property": ["r²SCAN single point with independent-particle optics (16 atoms, 324 k-points, 162-point k-mesh for the optics, 187 bands, k·p interpolation between the k-points): 2.3 min on 4 vCPUs (AMD EPYC)."]}}